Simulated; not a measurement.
{"formula": "La2Rh4Sn3Bi", "space_group": "P-4m2", "property": "optical response and colour of a metal", "method": {"name": "r²SCAN", "program": "dft", "known_error": "In our tests on 21 metals, its reflectance near 633 nm missed the measured one by 4 percentage points in the median, but by 19 to 28 in copper, TiN and AuAl₂, and in an earlier test by 38 in VN."}, "notes": ["The spectrum is that of independent particles, without local fields or spin–orbit coupling. The free electrons' damping isn't calculated, but taken as 0.1 eV. The transitions between bands are smeared by 0.1 eV, and their lifetimes, which would smooth peaks and dips, are left out.", "A reflectance is a flat surface's at normal incidence, and the colour is that of its mirror reflection in daylight. They and ε are means over polarisations. The film is free-standing and has that mean ε, and the sunlight is AM1.5G. The sphere is far smaller than the wavelength, and a value for a range is a mean over photon energy.", "r²SCAN misplaces the f levels of La, so the transitions from or to them are unreliable.", "The lowest plasmon is taken as the first energy at which ε₁ rises through zero with an ε₂ under 2, or under 5 if that zero is sharp. The strongest peak of energy loss can lie far higher. Over 8 eV ε₁ often grazes zero, so the plasmon can be many eV wide, and another zero could have counted. Its energy hasn't been tested against measurement."], "values": {"unscreened_plasma_energy_of_free_electrons_eV": 3.61, "least_unscreened_plasma_energy_over_polarisations_eV": 2.09, "polarisation_of_plasmon_and_onset": "across c", "lowest_plasmon_eV": 13.75, "interband_onset_eV": null, "reflectance_percent": {"450 nm": 42, "550 nm": 46, "633 nm": 46, "650 nm": 47}, "permittivity_at_633_nm": {"ε1": -0.31, "ε2": 12}, "interband_ε2": {"0.5 eV": 66, "0.75 eV": 45, "1 eV": 38, "1.25 eV": 24, "1.5 eV": 18, "2 eV": 13, "3 eV": 9.3, "5 eV": 8.2}, "plasmonic_quality_−ε1/ε2_at_633_nm": 0.02, "colour_CIELAB": {"L*": 74, "a*": -1, "b*": 4, "C*": 4}, "sunlight_absorbed_by_an_opaque_piece_percent": 44, "daylight_through_a_10_nm_film_percent": 34, "width_of_hyperbolic_range_eV": 0.0, "absorption_of_a_small_sphere_in_water_um2_per_um3": {"400 to 700 nm": 21, "700 to 1350 nm": 6.7}, "mean_interband_ε2_from_800_to_2500_nm": 36}, "structure": {"cell": {"a": 4.575, "c": 10.652}, "sites": [["La", "2g", 0, 0.5, 0.2455], ["Rh", "1a", 0, 0, 0], ["Rh", "1b", 0.5, 0.5, 0], ["Rh", "2g", 0, 0.5, 0.6324], ["Sn", "1c", 0.5, 0.5, 0.5], ["Sn", "2g", 0, 0.5, 0.8752], ["Bi", "1d", 0, 0, 0.5]], "relaxed_in": "r²SCAN", "starting_structure": "a calculated one from the Alexandria database"}, "ground_state": {"method": "r²SCAN", "program": "dft", "energy_above_hull_meV_per_atom": 70, "magnetic_order": "none"}, "notes_on_the_results": {"notes": ["The free electrons' plasma energy is 3.61 eV (4.2 across c and 2.1 along c). The plasmon is given for light polarised across c, where the crystal conducts best. That polarisation's ε₁ first rises through zero at 2.85 eV, but with an ε₂ of 9.5 that is too damped to count as a plasmon. The lowest zero that is sharp, or has little loss, is the plasmon at 13.75 eV.", "For light polarised across c, the ε₂ of the transitions between bands is already over 1 at 0.3 eV, the lowest energy that is looked at, so no onset is given. A clear window, in which it stays under 1 just above the plasmon, is looked for only where the plasmon lies under 5 eV.", "At 633 nm, by axis, ε is −1.3 + 14i across c and 1.7 + 9.9i along c. Depending on the polarisation, it reflects 50% across c and 39% along c, a contrast of 10 points by the unrounded values.", "The absorption of a small sphere of it in water has no strong, clear peak between 0.5 and 5 eV, but rises to 56 μm² per μm³ by 5 eV. The sphere's plasmon needs ε₁ near −3.5 and a small ε₂.", "From 4.49 eV to 5.61 eV, ε₁ is negative for one polarisation and positive for another, and that is the widest of several such stretches. But to count as hyperbolic it has to be larger in size than ε₂ in both, and no such range is 0.05 eV wide. Within that stretch it comes nearest at 5.28 eV, where ε is 1.2 + 7.8i across c and −1.7 + 7.0i along c."]}, "run_times": {"this_property": ["r²SCAN single point with independent-particle optics (10 atoms, 256 k-points, 128-point k-mesh for the optics, 183 bands, k·p interpolation between the k-points): 2.3 min on 4 vCPUs (AMD EPYC)."]}}